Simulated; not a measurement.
{"formula": "C14H14N2O2S2", "space_group": "P-1", "property": "Bader charges", "method": {"name": "r²SCAN+rVV10, with Bader's analysis of the density", "program": "our DFT code", "known_error": "In our tests on over 100 crystals, our DFT code's and VASP's mean charges of an element differed by 0.01 e in the median, and by about 0.3 e at most, in perchlorates, where our DFT code's match a calculation with all the electrons."}, "notes": ["Sites are numbered by element in the order of the structure's list, and are given only where an element's atoms differ by 0.05 e or more.", "A Bader charge is not an oxidation state: in a salt it's usually smaller, and in an alloy it also counts how the atoms share the space.", "Our own script averages the atoms' charges, and gives any maximum of the density on a bond between two like atoms of a non-metal or metalloid to those atoms.", "The remaining notes are on the crystal's structure and ground state.", "In a crystal of molecules, the gap in r²SCAN+rVV10 was typically 35 to 45% narrower than by G₀W₀ in our tests."], "values": {"mean_charges_e": {"C": 0.05, "H": 0.12, "O": -1.38, "N": -1.36, "S": 1.55}, "charges_of_unlike_sites_e": {"C1": -0.02, "C2": -0.01, "C3": -0.01, "C4": -0.05, "C5": -0.04, "C6": -0.03, "C7": 0.01, "C8": 0.35, "C9": -0.01, "C10": -0.22, "C11": -0.01, "C12": -0.01, "C13": -0.01, "C14": 0.74, "H1": 0.07, "H2": 0.05, "H3": 0.08, "H4": 0.06, "H5": 0.05, "H6": 0.07, "H7": 0.49, "H8": 0.08, "H9": 0.01, "H10": 0.09, "H11": 0.07, "H12": 0.05, "H13": 0.03, "H14": 0.49, "N1": -1.33, "N2": -1.39, "S1": 0.01, "S2": 3.09}, "mean_basin_volumes_Å3": {"C": 10.7, "H": 6.3, "O": 18.5, "N": 13.6, "S": 18.6}}, "structure": {"cell": {"a": 7.502, "b": 9.677, "c": 10.719, "alpha": 105.62, "beta": 104.47, "gamma": 99.51}, "sites": [["C", "2i", -0.0059, 0.4775, 0.3235], ["C", "2i", 0.0084, 0.2385, 0.9353], ["C", "2i", 0.0407, 0.2401, 0.5544], ["C", "2i", 0.076, 0.0346, 0.7836], ["C", "2i", 0.0831, 0.0615, 0.2154], ["C", "2i", 0.1209, 0.1845, 0.8587], ["C", "2i", 0.134, 0.741, 0.43], ["C", "2i", 0.1506, 0.8587, 0.0646], ["C", "2i", 0.1499, 0.5979, 0.3714], ["C", "2i", 0.1799, 0.4997, 0.6634], ["C", "2i", 0.1985, 0.359, 0.6008], ["C", "2i", 0.1969, 1.0083, 0.139], ["C", "2i", 0.3003, 0.8702, 0.4702], ["C", "2i", 0.3578, 0.7024, 0.9969], ["H", "2i", 0.0074, 0.3672, 0.2774], ["H", "2i", 0.054, 0.13, 0.5061], ["H", "2i", 0.0435, 0.3549, 0.9949], ["H", "2i", 0.1654, 0.9928, 0.7248], ["H", "2i", 0.1218, 0.178, 0.2752], ["H", "2i", 0.244, 0.2595, 0.8568], ["H", "2i", 0.2763, 0.852, 0.9095], ["H", "2i", 0.2856, 0.5798, 0.3627], ["H", "2i", 0.2845, 0.9692, 0.5402], ["H", "2i", 0.334, 0.344, 0.5891], ["H", "2i", 0.3214, 0.0816, 0.1376], ["H", "2i", 0.3151, 0.8953, 0.3791], ["H", "2i", 0.4321, 0.8456, 0.5187], ["H", "2i", 0.4851, 0.4266, 0.0854], ["O", "2i", 0.3276, 0.7846, 0.7368], ["O", "2i", 0.4663, 0.3879, 0.3113], ["N", "2i", 0.2647, 0.8068, 0.9834], ["N", "2i", 0.4509, 0.658, 0.9026], ["S", "2i", 0.3752, 0.6316, 0.1246], ["S", "2i", 0.3811, 0.6486, 0.7384]], "relaxed_in": "r²SCAN+rVV10", "starting_structure": "a measured one from the Crystallography Open Database"}, "ground_state": {"method": "r²SCAN+rVV10", "program": "our DFT code", "energy_above_hull_meV_per_atom": 210, "magnetic_order": "none"}, "notes_on_the_results": {"notes": ["The basins leave out 3% of the cell, where the density is under 0.001 electrons per bohr³.", "The remaining notes are on the crystal's structure and ground state.", "Its volume ends 8% smaller than in the measured structure from which it began. The calculation leaves out thermal and zero-point expansion."]}, "run_times": {"this_property": ["Our DFT code, r²SCAN+rVV10 single point with Bader charges (68 atoms, 60 k-points): 51 s on 16 vCPUs (Intel Xeon)."]}}